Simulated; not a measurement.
{"formula": "CaZn2N2", "space_group": "P-3m1", "property": "relaxed structure and ground state", "method": {"name": "LDA", "program": "dft", "in_general": "The crystal is relaxed with density functional theory in a plane-wave PAW code, using LDA, the local density approximation, with spin. DFT starts from a learned potential's guess (PET-MAD or PET-OMat) where that lies near the starting structure, and from the starting structure too where the guess goes far. A few collinear magnetic orders are tried wherever a moment survives, and the relaxation keeps the starting symmetry unless such an order lowers it. All this is at 0 K, for perfectly ordered crystals, without zero-point energy, spin–orbit coupling, a Hubbard U or long-range dispersion forces.", "caveats": ["Its PAW files were made for PBE, and in tests two programs' LDA formation energies typically differed by 0.01 eV per atom, and by 0.02 in oxides."]}, "values": {"volume_Å3_per_atom": 11.63, "density_g_per_cm3": 5.68, "formation_energy_eV_per_atom": -0.666, "band_gap_eV": 1.0, "least_direct_gap_eV": 1.0, "magnetic_order": "none"}, "structure": {"cell": {"a": 3.383, "c": 5.868}, "sites": [["Ca", "1a", 0, 0, 0], ["Zn", "2d", "1/3", "2/3", 0.3603], ["N", "2d", "1/3", "2/3", 0.7396]], "relaxed_in": "LDA", "starting_structure": "a calculated one from the Materials Project", "before_relaxation": {"space_group": "P-3m1", "cell": {"a": 3.446, "c": 5.99}, "sites": [["Ca", "1a", 0, 0, 0], ["Zn", "2d", "1/3", "2/3", 0.362], ["N", "2d", "1/3", "2/3", 0.7384]]}}, "notes_on_the_results": {"notes": ["Relaxed CaZn₂N₂: space group P-3m1, 5 atoms in the primitive cell, 11.63 Å³ per atom, 5.68 g/cm³", "Neighbours: Ca has 6 N at 2.48 Å and 6 Zn at 2.88 Å [CaN₆ octahedron, angles 86 to 94°]. Zn has 4 N (3 at 2.04 and 1 at 2.23 Å), 3 Zn at 2.55 Å and 3 Ca at 2.88 Å [ZnN₄ tetrahedron]. N has 4 Zn (3 at 2.04 and 1 at 2.23 Å) and 3 Ca at 2.48 Å. The shortest Ca–Ca distance is 3.38 Å.", "Formation energy: −0.666 eV per atom, from fcc Ca (space group Fm-3m), hcp Zn (space group P6_3/mmc) and N₂ molecules.", "Magnetism: no moments survive from a start with parallel spins.", "Band gap (LDA): 1.00 eV, direct, at Γ."]}, "run_times": {"this_calculation": ["LDA single point, 3 runs (5 atoms): from 3 s (196 k-points, spin-polarised) to 4 s (1,152 k-points) on 4 vCPUs (AMD EPYC), summing to 10 s.", "LDA relaxation (5 atoms, 375 k-points, 6 steps): 4 s on 4 vCPUs (AMD EPYC).", "LDA single point with band energies, 2 runs (5 atoms, 450 k-points): 3 s (bands at 3 k-points) and 4 s (bands at 238 k-points) on 4 vCPUs (AMD EPYC).", "Together these used 84 vCPU-seconds."]}}